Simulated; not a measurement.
{"formula": "CaGa2As2", "space_group": "P6_3/mmc", "property": "point defect", "of": {"defect": "Si on As's site"}, "method": {"name": "HSE06 supercell at one k-point, with the atoms held where r²SCAN left them after a search in PBEsol, and corrected for its size", "program": "VASP 6.6.1, with our DFT code for the band gap and the permittivities, and pydefect 0.10.1 for the correction"}, "notes": ["Charges from +1 to −1 were calculated, in a supercell of 70 atoms whose images lie 10.5 Å apart. There, at one mean-value k-point, away from Γ, VASP relaxed eight defect structures with PBEsol, and then, with r²SCAN, the best at each charge that the defect held. A relaxation stops, often at its first step in the second functional, once it is predicted to gain under 4 meV more in the first or 8 meV in the second, and that gain is counted. One that runs out of steps may have up to 50 meV left. The size correction (after Kumagai and Oba) uses a static permittivity of 16 to 20 by axis, from our DFT code's perturbation theory with r²SCAN. That functional gives this crystal a direct gap of only 0.44 eV, so the permittivity is a rough one, from a coarse k-mesh that avoids the points of high symmetry.", "Only the nearest neighbours are listed, so longer bonds may be left out.", "A shallow level's depth isn't the hybrid's own, since the model takes its mass and permittivity from the study in r²SCAN."], "caution": "The crystal's structure or ground state is in some doubt; see the notes after the results.", "structure": {"cell": {"a": 3.975, "c": 16.729}, "sites": [["Ca", "2a", 0, 0, 0], ["Ga", "4f", "1/3", "2/3", 0.1769], ["As", "4f", "1/3", "2/3", 0.6153]], "relaxed_in": "r²SCAN", "starting_structure": "a guess, made by putting other elements into another crystal's structure, and relaxing or resizing it with learned potentials"}, "values": {"host_band_gap_eV": 0.48, "stable_charges": [0, -1], "transition_levels": [{"charges": "0/-1", "above_valence_band_eV": 0.0, "below_conduction_band_eV": 0.48, "kind": "shallow acceptor"}]}, "ground_state": {"method": "r²SCAN", "program": "our DFT code", "energy_above_hull_meV_per_atom": 0, "magnetic_order": "none"}, "notes_on_the_results": {"notes": ["VASP then ran HSE06 on two of the defect's structures and on the perfect cell, with the atoms held. Those are the states that were stable in r²SCAN or might become so, and the hybrid hasn't tested any other charge. The valence-band top is the perfect cell's highest level, moved by r²SCAN's step from its k-point to the true top, and the gap of 0.5 eV is HSE06's by our DFT code.", "As the Fermi level rises through the gap, the defect's charge goes from 0 to −1. (0/−1) is shallow: no deeper state of its hole was found, and a hydrogen-like model with a calculated band mass of 0.15 free-electron masses binds it by under 0.01 eV. No positive state was found to be stable in the gap.", "Counting from the valence-band top, the study from r²SCAN's energies, in the same gap, has (0/−1) shallow, under 0.01 eV from the valence-band top by a hydrogen-like model.", "At a charge of −1, it has 3 Ga at 2.43 Å and 3 Ca at 2.94 Å, where As had 3 Ga at 2.52 Å and 3 Ca at 3.00 Å.", "The remaining notes are on the crystal's structure and ground state.", "In r²SCAN, a gap as narrow as this crystal's is often half the real one, or less."], "on_the_method": {"known_error": "Only two deep acceptors' levels were checked, which were 0.06 and 0.13 eV deeper than measured."}}, "run_times": {"this_property": ["Our DFT code, r²SCAN single point (10 atoms, 72 k-points): 11 s on 4 vCPUs (Intel Xeon).", "Our DFT code, HSE06 single point with band energies, 2 runs (10 atoms, 98 k-points): 47 s (bands at 1 k-point) and 58 s (bands at 3 k-points) on 16 vCPUs (AMD EPYC).", "Our DFT code, r²SCAN single point with band energies (10 atoms, 128 k-points, bands at 4 k-points): 11 s on 4 vCPUs (Intel Xeon).", "Our DFT code, r²SCAN DFPT permittivity and Born charges with their ground state (10 atoms, 72 k-points): 87 s on 16 vCPUs (AMD EPYC).", "Our DFT code, r²SCAN DFPT Γ-point phonons with their ground state (10 atoms, 72 k-points): 12 min on 16 vCPUs (Intel Xeon).", "pydefect, finite-size charge corrections, 9 runs: 2 to 3 s each on 4 vCPUs, summing to 19 s.", "Its runs, timed or not, include those on the perfect crystal, and the semilocal search for the defect's structures."]}}